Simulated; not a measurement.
{"film": "amorphous Ga₂O₃", "defect": "one added H", "method": "Plane-wave PAW DFT in VASP 6.6.1, with the potentials In_d, Ga_d_GW, Zn, O and H, at 450 eV, in a periodic amorphous cell of about 72 metal atoms, made self-consistent at the one k-point (¼, ¼, ¼). Each run begins with a rough one in PBEsol, which in a charged cell gives a BRMIX warning, as it starts from neutral atoms. Every run is a single point at a structure that r²SCAN relaxed in our DFT code, in a cell that a learned potential had quenched. A defect's structure is a minimum from a search about one site. It needn't be the lowest there, nor its charge the stable one. The cell has one defect for about 100 O, and a uniform background cancels any charge. Its O are matched to the perfect film's by the least movement, which also names any vacant site, and a distance from the defect is from the nearest of that site and its H. r²SCAN and LAK are meta-GGAs, and HSE06 is a screened hybrid. A quadrupole coupling, as NMR sees it, is C_Q = eQV_zz/h, where V_zz is the largest principal value in size of the electric field gradient at the nucleus, with the atoms at rest and no spin. η is that tensor's asymmetry, from 0 to 1, and near 1 the sign of C_Q means little. Q is 2.85783 for ²H, −25.58 for ¹⁷O, 772 for ¹¹⁵In, 107 for ⁷¹Ga and 122 for ⁶⁷Zn, in mb (Pyykkö, Mol. Phys. 116, 1328, 2018), the last good to 8%. The cores are frozen, so their polarisation is left out. The atoms described are any H, any hydroxyl's O, the nearest metal to any H on metal and, where electrons are trapped, the nearby metal or pair of metals whose spheres gain most s electrons in r²SCAN. Beside an H, those must also match the metals that hold the electrons in our DFT code. If that leaves no O or no metal, the most changed one is added, which is that within 4 Å whose 1s level the defect moves most, up or down. In, Ga and Zn count as bonded to O within 2.65, 2.35 and 2.5 Å, and to H within 2.45, 2.2 and 2.25, and H to O within 1.3.", "film's_making": "The film is modelled by 8 cubic, periodic and stoichiometric cells of 180 atoms, with no surface and no hydrogen of their own. A learned potential cooled each from a melt, at 10 K/ps from 1,900 to 700 K, at no pressure. r²SCAN relaxed the cells to zero pressure, though a cube keeps a shear stress of about 1 GPa, and aged them: it put a vacancy (neutral, and +2) or a proton at each O, or a hydride beside each metal atom, relaxed, undid that and relaxed again, and kept any form that was over 0.04 eV lower with no O–O or metal–metal bond. A wider search can still find lower ones. A sputtered or ALD film isn't made so, and its structure may differ.", "known_errors": "Against PySCF's r²SCAN with all electrons in 11 small molecules, the gradients at In, Ga and Zn were on average 10 to 12% too small with the usual potentials, and 2 to 4% with semicore ones, which free the next s and p shells. With either they were about 4% too small at O, and 3% too large at H. In four cells of amorphous InGaZnO₄, semicore potentials raised In's by 10%, Ga's by 9% and Zn's by 4%. No value here is corrected for that. In five defects' cells with the usual potentials, a cutoff of 600 eV or four k-points moved an element's in r²SCAN by under 1% on average. No larger cell was tried, and no second code has repeated a film.", "lab_check": "Against seven measured couplings of Zn, Ga and O in crystalline oxides and hydroxides, r²SCAN's median miss was 20%, which misses our bar of 15%, LAK's 20% and HSE06's 18%. r²SCAN's were 20 to 26% too small at three Ga, 43% at the one Zn, and up to 17% too large at three O. With semicore potentials, which we tried afterwards, its median miss was 18%. We found none at In or H, or in a film.", "series": "Quadrupole couplings: added H atoms in amorphous Ga₂O₃", "cell": {"name": "cell 4, site 93", "atoms_with_no_defect": "Ga72 O108", "side_Å": 12.82, "film's_density_g/cm³": 5.26}, "charge": "−1", "hydrogen_is": "a hydroxyl", "atoms_within_4_Å_of_the_defect_or_described_below,_by_their_numbers_in_this_cell,_xyz_in_Å": "H 180: 0.00 0.00 0.00; O 95: -0.80 0.42 -0.39; O 111: 1.75 -0.20 0.56; O 93: 0.70 -1.16 -1.84; Ga 14: -0.51 2.30 -0.17; Ga 41: 2.06 0.10 -1.37; O 88: -0.26 -2.43 0.39; Ga 45: -1.10 -0.51 -2.20; Ga 10: -2.00 -1.65 0.36; O 79: 1.20 1.71 -1.69; O 121: 0.94 2.58 0.98; Ga 61: 2.09 1.27 1.64; O 165: -1.85 2.33 1.18; Ga 31: 1.28 -2.80 -0.93; O 140: -2.39 -1.58 -1.45; Ga 49: 2.63 -1.61 1.44; O 164: -3.14 -0.50 1.23; O 163: 1.33 0.76 3.27; O 158: -1.90 1.08 -2.89; O 161: 1.57 -1.94 2.86; Ga 62: -1.76 1.84 2.95; Ga 55: 0.33 -0.77 3.83; Ga 42: 4.45 -0.03 -1.59", "about_this_form": ["Its H is bonded as at charge +1, and metals nearby trap the two further electrons. Except in Ga-rich films with no In, such forms nearly always lie over their site's form at +1 in HSE06, even with the Fermi level at the conduction edge."], "nuclei": [{"nucleus": "²H of atom 180", "is": "a hydroxyl's H", "neighbours_(and_how_many_O_each_metal_has)": "nearest O at 0.981 and 1.85 Å; its O has Ga at 1.92 Å (4 O), Ga at 2.06 Å (5 O)", "C_Q_MHz": {"r²SCAN": 0.24, "LAK": 0.239, "HSE06": 0.242}, "η": {"r²SCAN": 0.05, "LAK": 0.05, "HSE06": 0.05}}, {"nucleus": "¹⁷O of atom 95", "is": "a hydroxyl's O", "neighbours_(and_how_many_O_each_metal_has)": "Ga at 1.92 Å (4 O), Ga at 2.06 Å (5 O); H at 0.981 Å", "from_the_defect_Å": 0.98, "in_the_perfect_film": "Ga at 1.84 Å (4 O), Ga at 1.87 Å (4 O), Ga at 1.97 Å (5 O)", "moved_from_there_Å": 1.04, "in_the_perfect_film_in_r²SCAN": {"C_Q_MHz": 4.65, "η": 0.66}, "C_Q_MHz": {"r²SCAN": 6.29, "LAK": 6.23, "HSE06": 6.36}, "η": {"r²SCAN": 0.75, "LAK": 0.86, "HSE06": 0.73}}, {"nucleus": "⁷¹Ga of atom 41", "is": "a metal with a share of the trapped electrons", "neighbours": "O at 1.85, 1.92 and 1.97 Å; nearest metal Ga at 2.41 Å", "from_the_defect_Å": 2.47, "in_the_perfect_film": "O at 1.77, 1.85, 1.86 and 1.87 Å; nearest metal Ga at 2.90 Å", "moved_from_there_Å": 0.72, "s_electrons_gained_in_r²SCAN": 0.12, "in_the_perfect_film_in_r²SCAN": {"C_Q_MHz": -25.5, "η": 0.49}, "C_Q_MHz": {"r²SCAN": -30.0, "LAK": -31.7, "HSE06": -31.3}, "η": {"r²SCAN": 0.7, "LAK": 0.68, "HSE06": 0.7}}, {"nucleus": "⁷¹Ga of atom 42", "is": "a metal with a share of the trapped electrons", "neighbours": "O at 1.86, 1.88 and 1.92 Å; nearest metal Ga at 2.41 Å", "from_the_defect_Å": 4.73, "in_the_perfect_film": "O at 1.82, 1.83, 1.87 and 1.92 Å; nearest metal Ga at 2.81 Å", "moved_from_there_Å": 1.1, "s_electrons_gained_in_r²SCAN": 0.09, "in_the_perfect_film_in_r²SCAN": {"C_Q_MHz": -20.0, "η": 0.97}, "C_Q_MHz": {"r²SCAN": 18.7, "LAK": 19.6, "HSE06": 19.6}, "η": {"r²SCAN": 0.34, "LAK": 0.43, "HSE06": 0.36}}], "other_atoms_within_4_Å": {"columns": "the atom (and its neighbours), its distance from the defect in Å, C_Q in MHz in the perfect film in r²SCAN, the same here in r²SCAN, LAK and HSE06, and η here in r²SCAN", "rows": ["O 111 (Ga3) 1.85 5.86 4.17 3.92 4.35 0.33", "O 93 (Ga4) 2.29 4.37 4.49 4.37 4.53 0.45", "Ga 14 (4 O) 2.36 12.3 -12.0 -12.2 -12.5 0.52", "O 88 (Ga3) 2.48 -4.39 -4.08 -3.92 4.18 0.98", "Ga 45 (5 O) 2.51 9.7 6.9 7.1 7.2 0.56", "Ga 10 (4 O) 2.62 20.4 21.4 21.5 22.1 0.76", "O 79 (Ga2) 2.69 -5.44 5.14 4.81 5.34 0.38", "O 121 (Ga3) 2.91 6.22 6.48 6.13 6.66 0.27", "Ga 61 (4 O) 2.94 -14.7 -14.8 -15.0 -15.4 0.06", "O 165 (Ga3) 3.20 6.57 6.95 6.56 7.11 0.20", "Ga 31 (5 O) 3.21 7.0 -7.6 -7.6 -7.9 0.80", "O 140 (Ga3) 3.21 5.18 5.04 4.67 5.28 0.19", "Ga 49 (4 O) 3.40 -20.0 -19.5 -19.5 -20.2 0.31", "O 164 (Ga3) 3.41 5.67 6.09 5.82 6.21 0.52", "O 163 (Ga3) 3.61 5.18 5.15 4.76 5.38 0.30", "O 158 (Ga3) 3.62 6.39 5.97 5.68 6.13 0.22", "O 161 (Ga3) 3.80 5.55 5.40 5.02 5.58 0.55", "Ga 62 (4 O) 3.90 31.2 32.7 32.5 33.5 0.18", "Ga 55 (5 O) 3.92 -14.6 14.2 -14.3 -14.7 0.99"]}, "run_times": ["r²SCAN ground state, with core levels and field gradients, in VASP, 2 runs (180 to 181 atoms): 483 to 500 s each on 16 vCPUs (Intel Xeon).", "LAK ground state, with core levels and field gradients, in VASP (181 atoms): 527 s on 16 vCPUs (AMD EPYC).", "HSE06 ground state, with core levels and field gradients, in VASP (181 atoms): 4,353 s on 16 vCPUs (AMD EPYC)."]}